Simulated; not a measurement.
{"formula": "NbMnNiPt", "space_group": "Pmmm", "property": "optical response and colour of a metal", "method": {"name": "r²SCAN", "program": "dft", "known_error": "In our tests on 21 metals, its reflectance near 633 nm missed the measured one by 4 percentage points in the median, but by 19 to 28 in copper, TiN and AuAl₂, and in an earlier test by 38 in VN."}, "notes": ["The spectrum is that of independent particles, without local fields or spin–orbit coupling. The free electrons' damping isn't calculated, but taken as 0.1 eV. The transitions between bands are smeared by 0.1 eV, and their lifetimes, which would smooth peaks and dips, are left out.", "A reflectance is a flat surface's at normal incidence, and the colour is that of its mirror reflection in daylight. They and ε are means over polarisations. The film is free-standing and has that mean ε, and the sunlight is AM1.5G. The sphere is far smaller than the wavelength, and a value for a range is a mean over photon energy.", "These are the figures of the magnetic order that is given, and can change much with that order. The plasma energy and colour can be far off if the moments are false.", "The lowest plasmon is taken as the first energy at which ε₁ rises through zero with an ε₂ under 2, or under 5 if that zero is sharp. The strongest peak of energy loss can lie far higher. Over 8 eV ε₁ often grazes zero, so the plasmon can be many eV wide, and another zero could have counted. Its energy hasn't been tested against measurement.", "The remaining notes are on the crystal's structure and ground state.", "r²SCAN can give a metal moments that are too large, or that the real one lacks, and can choose the wrong order."], "values": {"unscreened_plasma_energy_of_free_electrons_eV": 3.89, "least_unscreened_plasma_energy_over_polarisations_eV": 3.41, "polarisation_of_plasmon_and_onset": "along c", "lowest_plasmon_eV": 14.53, "interband_onset_eV": null, "reflectance_percent": {"450 nm": 61, "550 nm": 60, "633 nm": 60, "650 nm": 61}, "permittivity_at_633_nm": {"ε1": 7.2, "ε2": 37}, "interband_ε2": {"0.5 eV": 27, "0.75 eV": 36, "1 eV": 37, "1.25 eV": 35, "1.5 eV": 41, "2 eV": 36, "3 eV": 26, "5 eV": 8.2}, "colour_CIELAB": {"L*": 82, "a*": 1, "b*": -1, "C*": 1}, "sunlight_absorbed_by_an_opaque_piece_percent": 40, "daylight_through_a_10_nm_film_percent": 12, "width_of_hyperbolic_range_eV": 0.0, "absorption_of_a_small_sphere_in_water_um2_per_um3": {"400 to 700 nm": 8.2, "700 to 1350 nm": 2.9}, "mean_interband_ε2_from_800_to_2500_nm": 36}, "structure": {"cell": {"a": 3.71, "b": 3.846, "c": 3.913}, "sites": [["Nb", "1a", 0, 0, 0], ["Mn", "1f", 0.5, 0.5, 0], ["Ni", "1d", 0.5, 0, 0.5], ["Pt", "1g", 0, 0.5, 0.5]], "relaxed_in": "r²SCAN", "starting_structure": "a calculated one from the Alexandria database"}, "ground_state": {"method": "r²SCAN", "program": "dft", "energy_above_hull_meV_per_atom": 95, "magnetic_order": "ferrimagnetic"}, "notes_on_the_results": {"notes": ["The free electrons' plasma energy is 3.89 eV (3.4 along a, 4.0 along b and 4.2 along c). The plasmon is given for light polarised along c, where the crystal conducts best. That polarisation's ε₁ first rises through zero at 0.64 eV, but with an ε₂ of 36 that is too damped to count as a plasmon. The lowest zero that is sharp, or has little loss, is the plasmon at 14.53 eV.", "Up to 8 eV, the mean ε₂ of the transitions between bands has a local peak of 40 at 1.5 eV. For light polarised along c, the ε₂ of the transitions between bands is already over 1 at 0.3 eV, the lowest energy that is looked at, so no onset is given. A clear window, in which it stays under 1 just above the plasmon, is looked for only where the plasmon lies under 5 eV.", "At 633 nm, depending on the polarisation, it reflects 59% along a, 62% along b and 60% along c, a contrast of 3 points.", "The absorption of a small sphere of it in water has no strong, clear peak between 0.5 and 5 eV, but rises to 63 μm² per μm³ by 5 eV. The sphere's plasmon needs ε₁ near −3.5 and a small ε₂.", "From 2.32 eV to 2.71 eV, ε₁ is negative for one polarisation and positive for another, and that is the widest of several such stretches. But to count as hyperbolic it has to be larger in size than ε₂ in both, and no such range is 0.05 eV wide. Within that stretch it comes nearest at 2.62 eV, where ε is −0.58 + 32i along a, −2.5 + 34i along b and 1.9 + 28i along c."]}, "run_times": {"this_property": ["r²SCAN single point with independent-particle optics (4 atoms, 3,744 k-points, 1,872-point k-mesh for the optics, 72 bands, k·p interpolation between the k-points, spin-polarised): 51 s on 16 vCPUs (AMD EPYC)."]}}